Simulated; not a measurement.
{"formula": "Sc8PdAg2", "space_group": "C2/m", "property": "electric field gradients and quadrupole couplings", "method": {"name": "r²SCAN", "program": "our DFT code", "known_error": "In our tests on 74 crystals, none a known magnet or with a U, 83 quadrupole couplings lay typically 10% from the measured ones, but small ones can be far off, and in four salts with nearly degenerate d orbitals Fe's Mössbauer splittings were mostly 1.6 to 3 times too large."}, "notes": ["The gradients are for atoms at rest. Vzz is the tensor's principal value of largest size. A coupling is the size of eQVzz/h, for the isotope's tabulated quadrupole moment Q (Stone, IAEA, INDC(NDS)-0833, 2021). A site's number counts its element's sites in the structure's order.", "The gradient at Pd is what is left of large parts that cancel. In our repeats of gradients over 0.3 × 10²¹ V/m² that passed our other checks, our DFT code's and VASP's sizes differed by over a quarter at 3 of 36 sites of Pd and 12 of 55 of Pt.", "The gradients are those of the magnetic state, whose order, uneven filling of the orbitals or slight distortion can give a site a gradient or an asymmetry that the structure's symmetry forbids. Where it makes a site's atoms differ, the largest is given. An NQR line leaves out the hyperfine field of that order, which would split it."], "caution": "Some of these results are doubtful; see the notes after them.", "values": {"sites": {"Sc1": {"Vzz_1e21_V_per_m2": -1.78, "asymmetry": 0.81, "Vzz_axis": "towards a neighbouring Pd", "isotope": "45Sc", "quadrupole_coupling_size_MHz": 9.47, "highest_NQR_line_MHz": 1.89}, "Sc2": {"Vzz_1e21_V_per_m2": -1.94, "asymmetry": 0.17, "Vzz_axis": "along a (towards a neighbouring Pd)", "isotope": "45Sc", "quadrupole_coupling_size_MHz": 10.3, "highest_NQR_line_MHz": 2.2}, "Sc3": {"Vzz_1e21_V_per_m2": -1.44, "asymmetry": 0.31, "Vzz_axis": "at 18° to its shortest bond (to Ag)", "isotope": "45Sc", "quadrupole_coupling_size_MHz": 7.65, "highest_NQR_line_MHz": 1.62}, "Sc4": {"Vzz_1e21_V_per_m2": 1.59, "asymmetry": 0.17, "Vzz_axis": "at 72° to its shortest bond (to Ag)", "isotope": "45Sc", "quadrupole_coupling_size_MHz": 8.44, "highest_NQR_line_MHz": 1.8}, "Pd": {"Vzz_1e21_V_per_m2": -5.11, "asymmetry": 0.49, "isotope": "105Pd", "quadrupole_coupling_size_MHz": 81.5, "highest_NQR_line_MHz": 23.4}, "Ag": {"Vzz_1e21_V_per_m2": -8.45, "asymmetry": 0.32}}}, "structure": {"cell": {"a": 16.125, "b": 4.875, "c": 6.452, "beta": 108.73}, "sites": [["Sc", "4i", 0.0927, 0, 0.444], ["Sc", "4i", 0.1634, 0, 0.9649], ["Sc", "4i", 0.3042, 0, 0.7031], ["Sc", "4i", 0.4746, 0, 0.2208], ["Pd", "2a", 0, 0, 0], ["Ag", "4i", 0.3175, 0, 0.2954]], "relaxed_in": "r²SCAN", "starting_structure": "a calculated one from the Alexandria database"}, "ground_state": {"method": "r²SCAN", "program": "our DFT code", "energy_above_hull_meV_per_atom": 58, "magnetic_order": "antiferromagnetic", "kind_of_order_is_decided_in_this_method": false}, "notes_on_the_results": {"notes": ["At Pd and Ag, a coarser mesh of k-points may change the gradient by up to a quarter, or by 0.04 × 10²¹ V/m² where it is small.", "Where the asymmetry is near 1, Vzz's sign and axis say little.", "The remaining notes are on the crystal's structure and ground state.", "The magnetic order is undecided, since the lowest states are too close to rank with confidence. DFT often gives a metal weak moments that the real one lacks, so this one's may not be real."]}, "run_times": {"this_property": ["Our DFT code, r²SCAN single point with electric field gradients, 2 runs (22 atoms, spin-polarised): 99 s (168 k-points) and 3.6 min (384 k-points) on 16 vCPUs (AMD EPYC)."]}}